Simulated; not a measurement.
{"formula": "PdAlIrO6", "space_group": "P-31c", "property": "relaxed structure and formation energy", "method": {"name": "r²SCAN", "program": "Our DFT code, and our DFT code for spin–orbit coupling, in r²SCAN's locally collinear form", "known_error": "On oxides and halides in our tests, it missed measured formation enthalpies by 0.07 eV per atom and volumes by 1% on average. Its competing phases and elements may have used any of our builds. Put on one zero, their energies agreed within 0.13 meV per atom in nine of ten, but about one magnetic run in fifty ended in another state."}, "notes": ["A learned potential took the relaxation's first steps, and DFT finished it. No distortion of lower symmetry was looked for, except any that an order of spins or orbitals brings, so the crystal may be unstable against one.", "The values with spin–orbit coupling rest on a further run, with no atom moved and the spins started along c. All the others leave it out. In our tests on six compounds, our DFT code and VASP differed by 0.01 eV per atom on average in the coupling's effect on the formation energy.", "The hull is built from a list of measured and predicted phases of these elements, in the same method. Most of those were relaxed by a learned potential and then loosely by DFT, which in a few left the potential's cell as it was.", "In our tests the cohesive energies of 22 transition metals missed by 0.4 eV per atom on average, and a compound carries its elements' errors in proportion.", "The states at the Fermi level are averaged over about 0.1 eV.", "The formation energy is relative to fcc Pd (ferromagnetic in r²SCAN, unlike the real metal; the moments lower that metal by about 10 meV per Pd atom), fcc Al, fcc Ir and O₂ molecules.", "Our list of phases has no other structure of this formula, so none was compared.", "Without a U, r²SCAN can turn an insulating oxide or halide with moments into a metal.", "The magnetic orders were compared without spin–orbit coupling, which is strong on Ir, and can change which is lowest.", "r²SCAN can give a metal moments that are too large, or that the real one lacks, and can choose the wrong order."], "caution": "Some of these results are doubtful; see the notes after them.", "structure": {"cell": {"a": 4.93, "c": 8.533}, "sites": [["Pd", "2b", 0, 0, 0], ["Al", "2c", "1/3", "2/3", 0.25], ["Ir", "2d", "2/3", "1/3", 0.25], ["O", "12i", 0.0092, 0.3544, 0.1293]], "relaxed_in": "r²SCAN", "before_relaxation": {"source": "a calculated one from the Alexandria database", "space_group": "P-31c", "cell": {"a": 5.003, "c": 8.642}, "sites": [["Pd", "2b", 0, 0, 0], ["Al", "2c", "1/3", "2/3", 0.25], ["Ir", "2d", "2/3", "1/3", 0.25], ["O", "12i", 0.0086, 0.3573, 0.1299]]}}, "values": {"formation_energy_eV_per_atom": -1.319, "energy_above_hull_meV_per_atom": 84, "cohesive_energy_eV_per_atom": 4.86, "band_gap_eV": 0.0, "states_at_fermi_level_per_eV_per_atom": 0.32, "unenhanced_sommerfeld_coefficient_mJ_per_K2_per_mol_of_atoms": 0.76, "density_g_per_cm3": 7.8, "volume_Å3_per_atom": 9.98, "magnetic_order": "ferromagnetic", "kind_of_order_is_decided_in_this_method": false, "net_moment_μB_per_formula_unit": 2.0, "formation_energy_with_spin_orbit_eV_per_atom": -1.333, "band_gap_with_spin_orbit_eV": 0.0, "states_at_fermi_level_with_spin_orbit_per_eV_per_atom": 0.29, "dimensions_of_bonding": 3, "is_polar": false, "nearest_neighbours_Å": {"Al–O": 1.88, "Ir–O": 1.94, "Pd–O": 2.05}, "neighbours": {"Pd": "6 O at 2.05 Å [PdO₆ octahedron, angles 86 to 94°]", "Al": "6 O at 1.88 Å [AlO₆ octahedron, angles 85 to 93°]", "Ir": "6 O at 1.94 Å [IrO₆ octahedron, angles 82 to 94°]", "O": "1 Al at 1.88 Å, 1 Ir at 1.94 Å and 1 Pd at 2.05 Å"}, "shortest_distances_of_other_pairs_Å": {"Al–Ir": 2.85, "Pd–Al": 3.56, "Pd–Ir": 3.56}, "lowest_mixture_of_other_formulas": [{"formula": "AlIrO4", "space_group": "I4_1md", "share_of_atoms": 0.667, "formation_energy_eV_per_atom": -1.879, "structure_is_from": "Alexandria"}, {"formula": "PdO2", "space_group": "Pnnm", "share_of_atoms": 0.333, "formation_energy_eV_per_atom": -0.449, "structure_is_by_analogy": true}], "energy_above_that_mixture_meV_per_atom": 84}, "notes_on_the_results": {"notes": ["Through its 6 O, Pd shares corners with 6 Al and 6 Ir. Through its 6 O, Al shares edges with 3 Ir, and corners with 6 Pd. Through its 6 O, Ir shares edges with 3 Al, and corners with 6 Pd.", "The magnetic order is undecided, since the lowest states are too close to rank with confidence.", "The Ir ions lie on a symmetry axis and, by a rough count from the net moment, may have their d level partly filled. Uniform strains that split it led to no clearly lower state, but no run started from a Jahn–Teller distortion that alternates from ion to ion. So r²SCAN could have missed a gap that needs such a distortion, or an order of the orbitals or charges.", "The run with the coupling was started afresh, and also from larger moments. The starts ended within 0.1 meV per atom of each other, and the first is given.", "With spin–orbit coupling, Ir's spin density can point many ways within each atom, and r²SCAN has no unique form for that. The run with it takes the locally collinear form, which follows the spin's direction at each point. The gap and Ir's spin can depend strongly on that choice, and on the code. The projected form, which is our DFT code's default and takes only the spin along one axis, tends to give narrower gaps, and the multicollinear form wider ones. None is known to be the most accurate. We haven't tested this form's energies or densities of states against another code."]}, "run_times": {"relaxation_and_ground_state": ["The learned potential PET-MAD, first guess at the structure, which DFT may not use (18 atoms): 17 s on 4 vCPUs (AMD EPYC).", "Our DFT code, r²SCAN single point, 6 runs (18 atoms): from 6 s (196 k-points, light settings) to 17 s (196 k-points, spin-polarised, light settings) on 4 vCPUs (AMD EPYC), summing to 70 s.", "Our DFT code, r²SCAN single point, 13 runs (spin-polarised): from 6 s (18 atoms, 196 k-points, light settings) to 45 s (36 atoms, 300 k-points) on 16 vCPUs (AMD EPYC), summing to 3.9 min.", "Our DFT code, r²SCAN relaxation, 2 runs (spin-polarised): 15 s (18 atoms, 320 k-points, 6 steps) and 40 s (36 atoms, 108 k-points, 5 steps) on 16 vCPUs.", "Our DFT code, r²SCAN single point with band energies, 2 runs (18 atoms, 600 k-points, spin-polarised): 14 s (bands at 43 k-points) and 32 s (bands at 151 k-points) on 16 vCPUs (AMD EPYC).", "Our DFT code, r²SCAN single point (18 atoms, 144 k-points, with the density of states on a finer mesh, spin-polarised): 2.0 min on 4 vCPUs (Intel Xeon).", "Our DFT code, r²SCAN+SOC single point, 2 runs (18 atoms, 144 k-points, with the density of states on a finer mesh): 7.9 to 13 min each on 4 vCPUs (Intel Xeon).", "Together these used 3.1 vCPU-hours."]}}